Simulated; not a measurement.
{"formula": "YTiO3", "space_group": "Pnma", "property": "a calculation that gave no result", "of": {"calculation": "spin-polarised G₀W₀", "settings": {"start": "r²SCAN"}}, "method": {"name": "spin-polarised G₀W₀, for the crystal as relaxed in r²SCAN+U (U = 1.4 eV on Ti)", "program": "VASP 6.6.1"}, "notes": ["The remaining notes are on the crystal's structure and ground state.", "r²SCAN+U can choose the wrong magnetic order, or give one to a crystal that really has none.", "A U can give moments to a compound with one d electron that really has none, as it does the metal SrVO₃, and VO₂, whose ions really pair."], "caution": "The crystal's structure or ground state is in some doubt; see the notes after the results.", "structure": {"cell": {"a": 5.725, "b": 7.613, "c": 5.332}, "sites": [["Y", "4c", 0.0749, 0.25, 0.4769], ["Ti", "4a", 0, 0, 0], ["O", "4c", 0.4553, 0.25, 0.625], ["O", "8d", 0.1894, 0.5585, 0.6903]], "relaxed_in": "r²SCAN+U (U = 1.4 eV on Ti)", "starting_structure": "a measured one from the Crystallography Open Database"}, "ground_state": {"method": "r²SCAN+U", "program": "our DFT code", "energy_above_hull_meV_per_atom": 0, "magnetic_order": "ferromagnetic"}, "notes_on_the_results": {"notes": ["In VASP the d electrons didn't stay in the orbitals that they fill in the ground state.", "The remaining notes are on the crystal's structure and ground state.", "Only estimates put some other structures of this formula higher, so one may still be lower. They rest partly on a stored DFT result in our DFT code's r²SCAN+U+rVV10, shifted by a fit to the scale of our DFT code's r²SCAN+U, and partly on a structure that a learned potential relaxed, and DFT didn't."]}, "run_times": {"this_calculation": ["VASP, G₀W₀@r²SCAN quasiparticle energies with ground states in r²SCAN+U and r²SCAN (20 atoms, 2 k-points, 608 bands, 100 eV screening cutoff, spin-polarised): 11 min on 16 vCPUs (AMD EPYC)."]}}